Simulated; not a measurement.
{"formula": "Zn4P6ON12", "space_group": "I-43m", "property": "point defect", "of": {"defect": "Pm on Zn's site"}, "method": {"name": "HSE06 supercell at one k-point, with the atoms held where r²SCAN left them after a search in PBEsol, and corrected for its size, with the 4f electrons of Pm held in the core, as many as Pm³⁺ has", "program": "VASP 6.6.1, with our DFT code for the band gap and the permittivities, and pydefect 0.10.1 for the correction", "known_error": "This sort of defect wasn't checked systematically, but donors' levels deeper than 0.1 eV were 0.3 eV from measured ones on average, and anion vacancies' 0.5 eV; any level at which the 4f shell of Pm gains or loses an electron is missing, and so is any charge that needs one."}, "notes": ["Charges from +1 to −1 were calculated, in a supercell of 92 atoms whose images lie 11.3 Å apart. There, at one mean-value k-point, away from Γ, VASP relaxed ten defect structures with PBEsol, and then, with r²SCAN, the best at each charge that the defect held. A relaxation stops, often at its first step in the second functional, once it is predicted to gain under 4 meV more in the first or 8 meV in the second, and that gain is counted. One that runs out of steps may have up to 50 meV left. The size correction (after Kumagai and Oba) uses a static permittivity of 8.6.", "Only the nearest neighbours are listed, so longer bonds may be left out.", "The remaining notes are on the crystal's structure and ground state.", "The gap in r²SCAN is typically 20 to 30% too narrow, by our tests."], "caution": "Some of these results are doubtful; see the notes after them.", "values": {"host_band_gap_eV": 4.64, "stable_charges": [1, 0], "further_charges_may_be_stable": true, "transition_levels": [{"charges": "+1/0", "above_valence_band_eV": 4.17, "below_conduction_band_eV": 0.47}]}, "structure": {"cell": {"a": 8.023}, "sites": [["Zn", "8c", 0.1483, 0.1483, 0.1483], ["P", "12d", 0.25, 0.5, 0], ["O", "2a", 0, 0, 0], ["N", "24g", 0.1374, 0.1374, 0.4015]], "relaxed_in": "r²SCAN", "starting_structure": "a calculated one from the Materials Project"}, "ground_state": {"method": "r²SCAN", "program": "our DFT code", "energy_above_hull_meV_per_atom": 0, "magnetic_order": "none"}, "notes_on_the_results": {"notes": ["VASP then ran HSE06 on two of the defect's structures and on the perfect cell, with the atoms held. Those are the states that were stable in r²SCAN or might become so, and the hybrid hasn't tested any other charge. The valence-band top is the perfect cell's highest level, moved by r²SCAN's step from its k-point to the true top, and the gap of 4.6 eV is HSE06's by our DFT code.", "As the Fermi level rises through the gap, the defect's charge goes from +1 to 0. (+1/0) lies 4.17 eV above the valence-band top and 0.47 eV below the conduction-band bottom. No negative state was found to be stable in the gap (but no starting structure put a second electron into the first one's distortion).", "Counting from the valence-band top, the study from r²SCAN's energies, in the same gap, has (+1/0) at 3.89 eV. That study's energy at a charge of 0 isn't plain r²SCAN's, whose self-interaction tends to spread a carrier. The trapped electron's energy is taken from its orbital, as calculated in the same structure without that carrier.", "At a charge of +1, it has 1 O at 2.26 Å and 3 N at 2.28 Å, where Zn had 3 N at 2.03 Å and 1 O at 2.06 Å. At a charge of 0, with one unpaired electron and 68% of the atoms' spin on one Zn and one Pm, it has 1 O at 2.20 Å and 3 N at 2.35 Å, where Zn had 3 N at 2.03 Å and 1 O at 2.06 Å, and lies 0.4 Å off the site.", "With self-interaction taken out, the study in r²SCAN traps an electron 0.74 eV from the conduction-band bottom, at a charge of 0. Methods can differ by half an eV or more on such a carrier, even on one structure.", "The 4f electrons of Pm are held in the core, so any band edge, level or trapping that they would bring is left out. At a charge of −1 the extra electrons spread widely from each of the search's usual starting structures that settled in PBEsol, whose conduction band lies too low. So four distorted starting structures were relaxed again at a k-point where that band lies 0.11 eV higher. None gave a settled structure with those electrons localised in the gap. A DX centre isn't ruled out.", "HSE06 often makes so wide a gap too narrow, by a few tenths of an eV or, in the widest, by over 2 eV, so levels may lie further from one edge or both than is given, and one just inside the true gap may be missed."]}, "run_times": {"this_property": ["Our DFT code, r²SCAN single point (23 atoms, 32 k-points): 6 s on 4 vCPUs (Intel Xeon 6975P-C).", "Our DFT code, HSE06 single point with band energies (23 atoms, 3×3×3 k-mesh, bands at 4 k-points): 37 s on 16 vCPUs (AMD EPYC).", "Our DFT code, r²SCAN single point with band energies (23 atoms, 5×5×5 k-mesh, bands at 4 k-points): 12 s on 4 vCPUs (Intel Xeon 6975P-C).", "Our DFT code, r²SCAN DFPT Γ-point phonons, permittivity and Born charges with their ground state (23 atoms, 32 k-points, further k-points of its own for the field's response): 49 s on 16 vCPUs (AMD EPYC).", "pydefect, finite-size charge corrections, 14 runs: 2 to 3 s each on 4 vCPUs, summing to 30 s.", "Its runs, timed or not, include those on the perfect crystal, and the semilocal search for the defect's structures."]}}